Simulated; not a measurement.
{"material": "amorphous Zr₆₅Ta₃₅ oxide", "nominal_atomic_percent": {"O": 68.5, "Ta": 11.02, "Zr": 20.47}, "how_its_cells_were_made": "The learned potential PET-MAD-S 1.6 cooled 6 melts of about 100 atoms (starting temperature 4200 to 4500 K) at 93 to 98 K/ps, with its pressure corrected to DFT's, to 45% of their starting temperature, and then to 300 K in a few ps. VASP, in r²SCAN+rVV10 without spin, then relaxed each glass's atoms and volume at 0 K. Springs kept the hot anions from pairing. So fast a quench leaves more disorder than a real glass has, and the composition may really crystallise or unmix.", "cell": "Number 5 of 6. One cell's values scatter about the glass's.", "atoms_in_the_cell": {"O": 70, "Ta": 12, "Zr": 20}, "structure": {"method": "A learned potential's quench, last relaxed in r²SCAN+rVV10 by our DFT code.", "cubic_cell_side_angstrom": 10.991, "positions_angstrom": {"O": [[6.85, 3.9, 5.55], [5.85, 9.11, 6.3], [1.52, 8.99, 6.52], [0.34, 0.34, 0.55], [0.77, 5.83, 0.95], [0.85, 2.83, 5.4], [6.06, 6.33, 2.33], [9.35, 10.16, 1.38], [7.63, 3.34, 9.78], [2.0, 2.14, 2.41], [10.47, 9.08, 3.87], [3.49, 4.83, 1.62], [2.85, 7.63, 4.74], [8.57, 10.38, 5.51], [0.05, 3.88, 2.73], [1.93, 7.18, 9.58], [9.97, 7.64, 9.0], [8.18, 6.12, 7.91], [9.1, 5.2, 4.09], [0.2, 0.56, 6.26], [5.16, 6.08, 5.35], [9.37, 6.26, 0.1], [8.97, 0.59, 9.68], [0.18, 5.31, 9.04], [5.5, 5.52, 8.16], [7.73, 9.9, 3.27], [0.19, 8.55, 0.35], [2.27, 1.62, 8.07], [1.54, 8.2, 2.62], [4.03, 4.83, 10.07], [9.22, 2.31, 4.75], [4.49, 7.21, 10.51], [4.11, 0.71, 10.22], [5.47, 3.72, 3.47], [2.41, 4.88, 4.13], [4.17, 3.71, 6.19], [2.66, 5.04, 7.94], [9.96, 7.72, 6.02], [5.51, 2.61, 8.7], [0.47, 10.24, 8.84], [5.11, 1.14, 6.4], [7.8, 4.53, 2.18], [10.65, 0.74, 3.21], [8.37, 8.74, 10.63], [3.74, 7.26, 1.99], [4.48, 9.59, 4.07], [9.61, 3.4, 0.73], [6.18, 9.48, 1.02], [8.11, 1.56, 7.27], [0.94, 6.04, 6.05], [3.68, 2.09, 4.24], [5.69, 3.9, 0.59], [7.46, 7.01, 5.23], [0.23, 6.33, 3.51], [6.69, 8.03, 8.68], [3.65, 9.94, 1.16], [2.02, 10.49, 3.19], [8.55, 7.49, 2.57], [6.3, 0.09, 8.44], [9.96, 4.34, 6.52], [6.83, 1.18, 4.68], [2.7, 0.04, 5.65], [3.96, 7.37, 7.3], [6.72, 1.16, 10.94], [6.73, 5.91, 10.52], [10.76, 2.58, 8.46], [3.41, 10.17, 7.86], [4.96, 1.33, 1.94], [1.45, 3.09, 10.8], [8.06, 1.55, 2.27]], "Ta": [[8.68, 0.82, 3.83], [0.18, 6.83, 10.42], [3.56, 6.48, 8.99], [7.99, 7.09, 9.59], [4.97, 5.95, 0.93], [3.34, 9.04, 2.73], [1.48, 10.74, 7.37], [5.82, 4.27, 9.55], [7.91, 8.98, 1.58], [5.42, 2.72, 5.19], [7.45, 1.46, 9.1], [5.16, 0.11, 0.62]], "Zr": [[3.72, 9.17, 5.96], [1.38, 3.51, 8.92], [10.13, 10.08, 10.31], [6.99, 5.27, 4.04], [6.8, 10.95, 6.37], [4.18, 1.01, 8.25], [0.31, 2.31, 1.24], [10.03, 2.26, 6.65], [9.69, 5.3, 2.02], [3.87, 2.96, 2.41], [6.23, 7.04, 6.87], [7.64, 2.99, 0.96], [3.3, 5.5, 5.88], [0.77, 7.86, 4.94], [0.33, 9.92, 2.17], [8.66, 8.5, 4.59], [10.21, 6.15, 7.38], [2.07, 6.1, 2.52], [0.04, 4.56, 4.69], [1.75, 1.28, 4.38]]}}, "density": {"method": "The volume that VASP's r²SCAN+rVV10 gave after the learned potential's quench.", "known_error": "It was 4% from the measured density (root mean square) in 45 oxide glasses and dense films.", "g_per_cm3": 6.4}, "thermal_conductivity": {"method": "Calculated by the harmonic theory of Allen and Feldman, in r²SCAN+rVV10 without spin, by our plane-wave PAW DFT code. That relaxed the cell's atoms again at its volume, to 0.003 eV/Å, and found its force constants by perturbation theory, at 500 eV and Γ. They were interpolated to 4×4×4 wavevectors, with the long-ranged forces of the Born charges. A mode's diffusivity sums its couplings to the others by the heat flux, and we gave that sum's delta function a Gaussian's standard deviation of 1.1 meV, which is four spacings of the lower half of the modes. The modes have Bose–Einstein statistics, and the structure is frozen at every temperature. Anharmonicity, the long free paths of sound waves, any electrons' heat and a film's interfaces are left out.", "known_error": "It usually reads low, and it failed its check on films. For about 55 bulk oxide glasses at room temperature, it gave a median 0.8 of the measured value, and 0.65 to 1.1 for eight in ten. About a quarter of those were measured as diffusivities, which we multiplied by our own heat capacities. For 19 oxide and nitride films the median was 0.8 too, but that range was 0.5 to 1.6, and it predicted the changes between one laboratory's films no better than assuming none. In–Zn and In–Ga–Zn oxides read 0.45 to 0.75, and no oxide of Hf or Zr could be checked. Other temperatures are nearly unchecked, and the cold values can be much lower still, as Si₃N₄'s was at 100 K.", "at_300_k_w_per_m_k": 0.84, "along_x_y_and_z_at_300_k_w_per_m_k": [0.83, 0.804, 0.885], "by_temperature_w_per_m_k": {"100 K": 0.399, "150 K": 0.562, "200 K": 0.685, "250 K": 0.775, "300 K": 0.84, "400 K": 0.922, "500 K": 0.969, "600 K": 0.997}}, "dielectric_response": {"method": "Perturbation theory in r²SCAN+rVV10 by our DFT code, on a shifted 2×2×2 mesh, with the ions' part from the harmonic modes at Γ. One soft mode can dominate that part in a cell.", "known_error": "These weren't themselves checked against measurements. In 356 oxide cells both constants were a median 2% above those of a method in VASP, whose static constant erred by about 25% against measured oxides. That one was 1.6 to 1.8 times too high for five of nine films with much La or Zr, and only 0.4 to 0.6 of the four highest measured constants, those of Nb₂O₅, SrTa₂O₆, LaLuO₃ and a bismuth borate.", "electronic_dielectric_constant": 4.51, "static_dielectric_constant": 22.4, "mean_born_charges_e": {"O": -2.53, "Ta": 5.96, "Zr": 5.29}}, "run_times": ["r²SCAN+rVV10 relaxation, perturbation theory with a field and Allen–Feldman sums in our DFT code (102 atoms): 539 s on 16 vCPUs (AMD EPYC)."]}